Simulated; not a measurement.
{"formula": "Mg6ZnVO8", "space_group": "P4/mmm", "property": "electronic permittivity and Born charges", "method": {"name": "HSE06 perturbation theory, with the ions held, on the structure from r²SCAN+U (U = 1 eV on V), in its magnetic order", "program": "dft", "known_error": "In our tests of HSE06 on 15 magnetic insulators, beside four in which it gave no value or didn't finish, the electronic permittivity was typically 6% from the measured one, and no crystal's mean error was much over 10%, except in two compounds of Eu, whose values were 20 and 51% too high."}, "notes": ["The indices and the reflectance, at normal incidence, hold well below the gap and above the vibrations, and the polarisability is by Clausius and Mossotti's relation. A single permittivity is a mean over directions, and the single index and the reflectance follow from the mean electronic permittivity. The principal indices are listed lowest first, and the birefringence is their spread.", "Tensors have x along a and y in the plane of a and b, and a Born tensor is that of the atom at its site's listed position, with a row for each direction of the field. An element's sites are numbered in the structure's order.", "The structure's stability wasn't tested in HSE06.", "The remaining notes are on the crystal's structure and ground state.", "In our tests on oxides, the gap in r²SCAN with a U missed measured ones by 0.5 eV on average, and was about as often too wide as too narrow.", "r²SCAN+U can choose the wrong magnetic order, or give one to a crystal that really has none."], "caution": "Some of these results are doubtful; see the notes after them.", "values": {"electronic_permittivity": 3.38, "refractive_index": 1.84, "principal_refractive_indices": [1.822, 1.848, 1.848], "birefringence": 0.026, "reflectance_below_the_gap": 0.087, "electronic_polarisability_Å3_per_formula_unit": 16.0, "electronic_permittivity_tensor": [[3.42, 0, 0], [0, 3.42, 0], [0, 0, 3.32]], "born_charges_e": [{"site": "Mg1", "mean": 2.07, "tensor": [[2.0, 0, 0], [0, 2.0, 0], [0, 0, 2.22]]}, {"site": "Mg2", "mean": 2.08, "tensor": [[2.0, 0, 0], [0, 2.0, 0], [0, 0, 2.23]]}, {"site": "Mg3", "mean": 2.04, "tensor": [[2.06, 0, 0], [0, 1.99, 0], [0, 0, 2.06]]}, {"site": "Zn", "mean": 2.32, "tensor": [[2.44, 0, 0], [0, 2.44, 0], [0, 0, 2.08]]}, {"site": "V", "mean": 1.76, "tensor": [[1.85, 0, 0], [0, 1.85, 0], [0, 0, 1.56]]}, {"site": "O1", "mean": -2.08, "tensor": [[-2.58, 0, 0], [0, -2.2, 0], [0, 0, -1.47]]}, {"site": "O2", "mean": -2.07, "tensor": [[-1.99, 0, 0], [0, -2.01, 0], [0, 0, -2.21]]}, {"site": "O3", "mean": -2.06, "tensor": [[-1.98, 0, 0], [0, -1.98, 0], [0, 0, -2.22]]}, {"site": "O4", "mean": -1.98, "tensor": [[-1.83, 0, 0], [0, -1.83, 0], [0, 0, -2.27]]}]}, "structure": {"cell": {"a": 4.236, "c": 8.457}, "sites": [["Mg", "1a", 0, 0, 0], ["Mg", "1c", 0.5, 0.5, 0], ["Mg", "4i", 0, 0.5, 0.2493], ["Zn", "1b", 0, 0, 0.5], ["V", "1d", 0.5, 0.5, 0.5], ["O", "2e", 0, 0.5, 0.5], ["O", "2f", 0, 0.5, 0], ["O", "2g", 0, 0, 0.2476], ["O", "2h", 0.5, 0.5, 0.2452]], "relaxed_in": "r²SCAN+U (U = 1 eV on V)", "starting_structure": "a calculated one from the Materials Project"}, "ground_state": {"method": "r²SCAN+U", "program": "dft", "energy_above_hull_meV_per_atom": 54, "magnetic_order": "antiferromagnetic"}, "notes_on_the_results": {"notes": ["Where the gap without exact exchange is narrow or closed, as it is here, HSE06's electronic permittivity can be far off."]}, "run_times": {"this_property": ["HSE06 single point (32 atoms, 3×3×3 k-mesh, spin-polarised): 59 s on 16 vCPUs (Intel Xeon).", "HSE06 DFPT permittivity and Born charges with their ground state (32 atoms, 3×3×3 k-mesh, further k-points of its own for the field's response, spin-polarised): 5.7 min on 32 vCPUs (Intel Xeon).", "Together these used 3.3 vCPU-hours."]}}